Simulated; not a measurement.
{"formula": "MgCdPdO4", "space_group": "Imma", "property": "refractive index and optical absorption", "method": {"name": "r²SCAN by independent particles, moved to HSE06's gap, without excitons, local fields, phonons or spin–orbit coupling", "program": "dft", "known_error": "In our tests on 54 crystals with direct gaps over 1.2 eV, it missed the refractive index measured below the gap by 3% on average, while Abbe numbers were about a quarter too high, and absorption near the edge was often only half the measured."}, "notes": ["The onsets share the error of HSE06's gap. We have no test on such crystals, and in our tests on nine compounds of Pd, Pt or Ir without moments, none an oxide, fluoride or chloride, HSE06 missed the measured gap by 0.3 eV on average, either way.", "Coordinates of k are in the reciprocal axes of the conventional cell.", "The remaining notes are on the crystal's structure and ground state.", "The gap of an oxide of Zn, Cd, In or tetravalent Sn in r²SCAN is often half the real one."], "caution": "Some of these results are doubtful; see the notes after them.", "values": {"refractive_index_at_long_wavelengths": 2.34, "electronic_permittivity": 5.48, "refractive_index_at_589_nm": 2.51, "refractive_index_at_589_nm_by_polarisation": {"along a": 2.37, "along b": 2.63, "along c": 2.51}, "birefringence_at_long_wavelengths": 0.221, "birefringence_at_589_nm": 0.254, "abbe_number": null, "onset_of_direct_absorption_at_1_per_μm_eV": 2.63, "onset_above_band_gap_eV": 0.38, "onset_of_direct_absorption_at_10_per_μm_eV": 3.41, "direct_absorption_at_589_nm_per_μm": 0, "efficiency_of_an_ideal_solar_cell_0.5_μm_thick_by_direct_absorption_percent": 8.2}, "structure": {"cell": {"a": 6.103, "b": 6.235, "c": 8.828}, "sites": [["Mg", "4c", 0.25, 0.25, 0.25], ["Cd", "4e", 0, 0.25, 0.6446], ["Pd", "4a", 0, 0, 0], ["O", "8h", 0, 0.0341, 0.2267], ["O", "8i", 0.2129, 0.25, 0.0091]], "relaxed_in": "r²SCAN", "starting_structure": "a guess, made by putting other elements into another crystal's structure, and relaxing or resizing it with learned potentials"}, "ground_state": {"method": "r²SCAN", "program": "dft", "energy_above_hull_meV_per_atom": 5, "magnetic_order": "none"}, "notes_on_the_results": {"notes": ["Every transition is moved up by 1.23 eV, which makes the least direct gap 2.39 eV, as in HSE06. The band gap in HSE06 is 2.25 eV, and without phonons nothing is absorbed between the two.", "The transition across r²SCAN's least direct gap, at the zone-boundary point k = (0, 0, 1), is forbidden or nearly so: its Kane energy 2|p|²/m is under 0.01 eV. The first transition at that point whose mean Kane energy is 1 eV or more lies 1.54 eV higher.", "Some polarisation reaches 1 per μm at 2.62 eV, and at 2.74 eV all of them do, a spread of 0.13 eV. By axis, it is first reached at 2.74 eV along a, 2.62 eV along b and 2.72 eV along c.", "Up to 9 eV, the mean ε₂, smoothed by 0.1 eV, has a peak of 9.1 at 5.7 eV.", "The mean index rises by 0.1872 from 656 to 486 nm, for an Abbe number of 8.1, which doesn't count, since the crystal absorbs at or near those wavelengths.", "Sunlight (AM1.5G) offers 9.8 mA/cm² above the band gap of 2.25 eV, of which a film 500 nm thick on a mirror, with no reflection at its front, absorbs 4.6 by direct transitions. With only the radiative loss of a perfect absorber with that gap, a film's efficiency would be 8.2%. That is as uncertain as the absorption near the edge.", "The shift exceeds the gap that it corrects, so the strength of the absorption near the edge is uncertain."]}, "run_times": {"this_property": ["HSE06 single point with band energies (14 atoms, 108 k-points, bands at 6 k-points): 55 s on 16 vCPUs (Intel Xeon).", "r²SCAN single point with independent-particle optics (14 atoms, 5×5×5 k-mesh, 121 bands, k·p interpolation between the k-points): 70 s on 4 vCPUs (Intel Xeon).", "r²SCAN single point with independent-particle optics (14 atoms, 5×5×5 k-mesh, 1 k-point for the optics, 28 empty bands): 19 s on 4 vCPUs (Intel Xeon).", "Together these used 21 vCPU-minutes."]}}